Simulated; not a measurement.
{"formula": "LaNiGe", "space_group": "I4_1md", "property": "optical response and colour of a metal", "method": {"name": "r²SCAN", "program": "dft", "known_error": "In our tests on 21 metals, its reflectance near 633 nm missed the measured one by 4 percentage points in the median, but by 19 to 28 in copper, TiN and AuAl₂, and in an earlier test by 38 in VN."}, "notes": ["The spectrum is that of independent particles, without local fields or spin–orbit coupling. The free electrons' damping isn't calculated, but taken as 0.1 eV. The transitions between bands are smeared by 0.1 eV, and their lifetimes, which would smooth peaks and dips, are left out.", "A reflectance is a flat surface's at normal incidence, and the colour is that of its mirror reflection in daylight. They and ε are means over polarisations. The film is free-standing and has that mean ε, and the sunlight is AM1.5G. The sphere is far smaller than the wavelength, and a value for a range is a mean over photon energy.", "r²SCAN misplaces the f levels of La, so the transitions from or to them are unreliable.", "The lowest plasmon is taken as the first energy at which ε₁ rises through zero with an ε₂ under 2, or under 5 if that zero is sharp. The strongest peak of energy loss can lie far higher. Over 8 eV ε₁ often grazes zero, so the plasmon can be many eV wide, and another zero could have counted. Its energy hasn't been tested against measurement."], "structure": {"cell": {"a": 4.215, "c": 14.263}, "sites": [["La", "4a", 0, 0, 0], ["Ni", "4a", 0, 0, 0.4113], ["Ge", "4a", 0, 0, 0.5801]], "relaxed_in": "r²SCAN", "starting_structure": "a calculated one, made by putting other elements into a structure from the Materials Project or the Crystallography Open Database and relaxing it with the learned potential PET-OMat"}, "values": {"unscreened_plasma_energy_of_free_electrons_eV": 2.76, "least_unscreened_plasma_energy_over_polarisations_eV": 2.33, "polarisation_of_plasmon_and_onset": "across c", "lowest_plasmon_eV": 13.8, "interband_onset_eV": null, "reflectance_percent": {"450 nm": 40, "550 nm": 47, "633 nm": 55, "650 nm": 57}, "permittivity_at_633_nm": {"ε1": -3.6, "ε2": 14}, "interband_ε2": {"0.5 eV": 69, "0.75 eV": 43, "1 eV": 43, "1.25 eV": 24, "1.5 eV": 18, "2 eV": 14, "3 eV": 10, "5 eV": 8.3}, "plasmonic_quality_−ε1/ε2_at_633_nm": 0.25, "colour_CIELAB": {"L*": 75, "a*": 3, "b*": 9, "C*": 10}, "sunlight_absorbed_by_an_opaque_piece_percent": 46, "daylight_through_a_10_nm_film_percent": 36, "width_of_hyperbolic_range_eV": 0.0, "absorption_of_a_small_sphere_in_water_um2_per_um3": {"400 to 700 nm": 21, "700 to 1350 nm": 5.8}, "mean_interband_ε2_from_800_to_2500_nm": 37}, "ground_state": {"method": "r²SCAN", "program": "dft", "energy_above_hull_meV_per_atom": 0, "magnetic_order": "none"}, "notes_on_the_results": {"notes": ["The free electrons' plasma energy is 2.76 eV (3.0 across c and 2.3 along c). The plasmon is given for light polarised across c, where the crystal conducts best. That polarisation's ε₁ first rises through zero at 0.47 eV, but with an ε₂ of 49 that is too damped to count as a plasmon. The lowest zero that is sharp, or has little loss, is the plasmon at 13.80 eV.", "Up to 8 eV, the mean ε₂ of the transitions between bands has local peaks of 70 at 0.5 eV, 8.9 at 4.3 eV and 6.7 at 6.9 eV. For light polarised across c, the ε₂ of the transitions between bands is already over 1 at 0.3 eV, the lowest energy that is looked at, so no onset is given. A clear window, in which it stays under 1 just above the plasmon, is looked for only where the plasmon lies under 5 eV.", "At 633 nm, depending on the polarisation, it reflects 53% across c and 59% along c, a contrast of 6 points.", "Between 0.5 and 5 eV, a small sphere of it in water absorbs with its most prominent peak at 3.84 eV, where its cross-section for each volume is 44 μm² per μm³ and ε is −0.63 + 5.0i for the polarisation that absorbs most. By 5 eV that cross-section has risen further, to 53. The sphere's plasmon needs ε₁ near −3.5 and a small ε₂.", "From 2.80 eV to 3.89 eV, ε₁ is negative for one polarisation and positive for another, and that is the widest of several such stretches. But to count as hyperbolic it has to be larger in size than ε₂ in both, and no such range is 0.05 eV wide. Within that stretch it comes nearest at 3.64 eV, where ε is 2.4 + 8.2i across c and −1.9 + 6.8i along c."]}, "run_times": {"this_property": ["r²SCAN single point with independent-particle optics (6 atoms, 512 k-points, 115 bands, k·p interpolation between the k-points): 82 s on 4 vCPUs (AMD EPYC)."]}}